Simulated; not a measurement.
{"formula": "Ag2CuF5", "space_group": "Pbam", "property": "magnetic ground state among collinear orders", "method": {"name": "r²SCAN+U (U = 3 eV on Cu)", "program": "dft", "known_error": "It can choose the wrong order, or give one to a crystal that really has none, and on three antiferromagnets of divalent Cu in our tests, r²SCAN with a U made the strongest coupling 1.3 to 1.9 times the measured one. Its competing phases and elements may have used one too. Put on one zero, their energies agreed within 0.13 meV per atom in nine of ten, but about one magnetic run in fifty ended in another state."}, "notes": ["The moments are spins alone, and a site's is that within a sphere whose radius is about 0.4 of its atom's shortest bond.", "A label such as F1 counts that element's sites, in the structure's order."], "caution": "Some of these results are doubtful; see the notes after them.", "values": {"magnetic_order": "ferromagnetic", "kind_of_order_is_decided_in_this_method": true, "net_moment_μB_per_formula_unit": 2.0, "magnetisation_T": 0.24, "site_moments_μB": {"Ag": 0.3, "Cu": 0.84, "F1": 0.19, "F2": 0.06, "F3": 0.1}, "spin_polarisation_at_fermi_level_percent": -100, "whole_band_gap_of_the_insulating_spin_eV": 2.96, "list_of_orders": [{"order": "parallel spins", "energy_meV_per_magnetic_atom": 0}, {"order": "spins opposed in half of the Ag–Cu pairs at 3.45 Å and none of the Ag–Ag pairs at 3.54 Å", "energy_meV_per_magnetic_atom": 7.7}, {"order": "spins opposed in none of the Ag–Cu pairs at 3.45 Å and half of the Ag–Ag pairs at 3.54 Å", "energy_meV_per_magnetic_atom": 10.8}, {"order": "Ag opposed to Cu (spins opposed in all of the Ag–Cu pairs at 3.45 Å and none of the Ag–Ag pairs at 3.54 Å)", "energy_meV_per_magnetic_atom": 15.1}]}, "structure": {"cell": {"a": 6.45, "b": 9.27, "c": 3.245}, "sites": [["Ag", "4g", 0.0222, 0.3283, 0], ["Cu", "2b", 0, 0, 0.5], ["F", "2d", 0, 0.5, 0.5], ["F", "4g", 0.1626, 0.0837, 0], ["F", "4h", 0.1478, 0.8225, 0.5]], "relaxed_in": "r²SCAN+U (U = 3 eV on Cu)", "starting_structure": "a calculated one from the Alexandria database"}, "ground_state": {"method": "r²SCAN+U", "program": "dft", "energy_above_hull_meV_per_atom": 42}, "notes_on_the_results": {"notes": ["By their coarse meshes of k-points, the list's energies can be several meV off.", "The polarisation is averaged over about 0.1 eV, and is negative since it favours the minority spin.", "The pairs that F bridges at over 140° are Ag–F–Ag at 4.56 Å (180°).", "This is the lowest state found from 27 collinear starts. The list's distances and energies, per Cu, are from rougher runs with fewer k-points, on the structure relaxed from parallel spins. With the full k-points, and relaxed only where that promised a gain, the best other state of short period lies 15.2 meV per Cu higher. An order that turns over less often, as with two layers up and two down, lies closer to parallel spins, at +7.9 meV per Cu with the full k-points, but isn't counted as the best other state. At least one more order whose period is longer than the shortest in its direction lies closer too, and isn't counted either. The list leaves out further states, from +17.7 up.", "The electrons with a U may settle in several states, and this is the lowest that a search found in this cell.", "It is a half-metal, with its gap in the majority spin.", "The crystal comes out as a metal with its U, which suits insulators: a U favours moments, and an order of charges or orbitals that would open a gap can be missed."]}}